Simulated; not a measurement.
{"formula": "C6H2O2Br4", "space_group": "P2_1/c", "property": "refractive index and optical absorption", "method": {"name": "r²SCAN+rVV10 by independent particles, moved to HSE06's gap, without excitons, local fields, phonons or spin–orbit coupling", "program": "dft", "known_error": "In our tests on three crystals of molecules or rare-gas atoms the refractive index was 6 to 9% too high, partly because their relaxed cells are denser than the measured ones."}, "notes": ["Local fields, which are strong in a molecule or a molecular ion, would lower the index most along its bonds, and can halve the birefringence, though they hardly changed a carbonate's.", "The onsets rest on HSE06's gap, which is too narrow in such crystals, and leave out excitons, which lower a real edge and so take back much of that error, or reverse it. In our two tests, that gap lay 0.3 and 0.4 eV above the measured edge of absorption.", "Coordinates of k are in the reciprocal axes of the conventional cell.", "The remaining notes are on the crystal's structure and ground state.", "In a crystal of molecules, the gap in r²SCAN+rVV10 was typically 35 to 45% narrower than by G₀W₀ in our tests."], "values": {"refractive_index_at_long_wavelengths": 1.9, "electronic_permittivity": 3.62, "refractive_index_at_589_nm": 1.96, "refractive_index_at_589_nm_by_polarisation": {"along b": 1.89, "at 7° from c": 1.94, "nearly perpendicular to the bc plane": 2.04}, "birefringence_at_long_wavelengths": 0.143, "birefringence_at_589_nm": 0.156, "abbe_number": 21, "onset_of_direct_absorption_at_1_per_μm_eV": 4.22, "onset_above_band_gap_eV": 0.57, "onset_of_direct_absorption_at_10_per_μm_eV": 4.38, "direct_absorption_at_589_nm_per_μm": 0, "efficiency_of_an_ideal_solar_cell_0.5_μm_thick_by_direct_absorption_percent": 0.0}, "structure": {"cell": {"a": 8.774, "b": 4.702, "c": 13.445, "beta": 126.94}, "sites": [["C", "4e", 0.067, 0.1877, 0.0978], ["C", "4e", 0.1281, 0.6511, 0.4926], ["C", "4e", 0.1984, 0.0364, 0.0918], ["H", "4e", 0.4231, 0.2224, 0.2318], ["O", "4e", 0.3887, 0.0572, 0.1781], ["Br", "4e", 0.1636, 0.0644, 0.7334], ["Br", "4e", 0.3062, 0.6423, 0.9863]], "relaxed_in": "r²SCAN+rVV10", "starting_structure": "a measured one from the Crystallography Open Database"}, "ground_state": {"method": "r²SCAN+rVV10", "program": "dft", "energy_above_hull_meV_per_atom": 221, "magnetic_order": "none"}, "notes_on_the_results": {"notes": ["Every transition is moved up by 0.89 eV, which makes the least direct gap 3.85 eV, as in HSE06. The band gap in HSE06 is 3.65 eV, and without phonons nothing is absorbed between the two.", "The transition across r²SCAN+rVV10's least direct gap, at the zone-boundary point k = (0.5, 0.5, 0), is forbidden or nearly so: its Kane energy 2|p|²/m is under 0.01 eV. The first transition at that point whose mean Kane energy is 1 eV or more lies 0.76 eV higher.", "Direct absorption that is under 1 per μm, but can still matter in a thick piece, begins at the least direct gap of 3.85 eV.", "Some polarisation reaches 1 per μm at 4.13 eV, and at 4.49 eV all of them do, a spread of 0.36 eV. The first polarisation lies at 12° from c and the last at 51° from a, 64° apart. In between, the strongest absorption falls back to 1.2 per μm, at 4.22 eV.", "Up to 11 eV, the mean ε₂, smoothed by 0.1 eV, has 5 peaks, of which the lowest in energy and the most prominent are 4.5 at 4.6 eV, 4.7 at 5.2 eV, 3.3 at 5.9 eV and 5.5 at 9.4 eV."]}, "run_times": {"this_property": ["HSE06 single point with band energies (28 atoms, 30 k-points, bands at 6 k-points): 26 s on 16 vCPUs (AMD EPYC).", "r²SCAN+rVV10 single point with independent-particle optics (28 atoms, 40 k-points, 20-point k-mesh for the optics, 157 bands, k·p interpolation between the k-points): 27 s on 16 vCPUs (AMD EPYC).", "r²SCAN+rVV10 single point with independent-particle optics (28 atoms, 40 k-points, 1 k-point for the optics, 46 empty bands): 14 s on 16 vCPUs (AMD EPYC).", "Together these used 18 vCPU-minutes."]}}